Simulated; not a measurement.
{"material": "amorphous Nb₀.₉Ti₀.₁O₂.₄₅ on GaAs", "family": "amorphous insulators on silicon, germanium and other cubic channels", "design": {"channel": "GaAs", "host": "Nb", "guest": "Ti", "share": 0.1, "nitrogen": 0}, "what": "one periodic stack of amorphous Nb₀.₉Ti₀.₁O₂.₄₅ and GaAs(001), with two interfaces", "formula": "Ga48Nb34Ti4As40O105", "method": "A stack is periodic, with two abrupt interfaces on GaAs(001), and has no native oxide, interlayer, hydrogen or fixed charge. Both of the channel's faces end in Ga. The insulator has just enough extra anions to take the electrons of the faces' cut bonds. The insulator was melted and quenched between the faces by the learned potential PET-MAD, with every mass set to 25 u, under restraints that keep the channel whole, its back bonds free of anions, the anions apart and the film unpolarised. Then r²SCAN relaxed it for up to about eight steps at one k-point, with the channel's inner planes held, and lined up the two sides by the potentials at their atoms. The insulator's edges are medians over 6 cells of the glass alone, which PET-MAD quenched and r²SCAN relaxed. They are from PBE0 with 1/ε∞ of exact exchange, in one snapshot of PET-MAD's zero-point and 300 K vibrations. The channel's edges are HSE06's at r²SCAN's lattice, with the valence edge raised as spin–orbit coupling raises r²SCAN's. The code is our DFT code, but for the channel's lattice and spin–orbit shift and the glass's ε∞, which are VASP's.", "check_against_measurements": {"summary": "This method failed its check, against internal photoemission from one group on 12 channels and photoemission from seven groups on silicon. Between channels, a change in the insulator's conduction edge over the channel's valence edge was 0.68 eV off (root mean square), where 0.5 was allowed and predicting no change gives 0.70. A change of insulator was 0.69 eV off for electrons, against 0.64, and 0.87 for holes, against 0.92. Without silica, both were about twice as far off as predicting no change. Against internal photoemission, the conduction edges of insulators other than silica lay 0.5 eV too low on silicon, on average, and 0.5 eV too high on germanium. Barriers for holes were 0.7 eV too high on average, and Al₂O₃'s and HfO₂'s on silicon 0.9 to 2.3 eV too high. Nine of the alloy channels weren't compared, SiGe among them. The channel's gap, which the barrier for electrons subtracts, is unchecked, as are the density, the permittivity and the bonds.", "properties": {}}, "caveats": ["The potential feels no long-range field, and it sets where the ions near the interface end up, and so the interface's dipole. Melting eight pairs again in r²SCAN moved their mean barriers by up to 0.7 eV, and the standard errors leave that out.", "A stack has a gap if r²SCAN gives it over 0.3 eV at its one k-point. The others are averaged in, and the mean is unsound if they are the majority.", "By our own rule, a cell is partly crystallised if its cations' strongest Bragg peak is over half a perfect crystal's. Glassy ones have 0.15 to 0.4 of it, and some lie between.", "The hybrid's gaps of these glasses can miss those of real films by about 2 eV either way. Silica's is 9.9 eV against a measured 8.9 (Afanas'ev and Stesmans, 2000)."], "this_stack": {"electron_barrier_ev": 0.65, "hole_barrier_ev": 3.523, "r2scan_gap_at_one_k_point_ev": 1.276}, "mean_of_all_stacks": {"electron_barrier_ev": 0.501, "hole_barrier_ev": 3.669, "percent_with_a_gap": 100.0}, "partly_crystallised": false, "strongest_bragg_peak_of_the_cations": 0.215, "mean_atom_of_the_channel_faces": {"bonds_to_insulator_anions": 2.188, "bonds_to_insulator_cations": 0.125, "bonds_along_the_face": 0.0, "share_with_under_four_bonds": 0.0}, "largest_force_left_ev_angstrom": 0.293, "quench_ps": 13.8, "structure_from_learned_potential": {"lattice_angstrom": [[11.336, 0.0, 0.0], [0.0, 11.336, 0.0], [0.0, 0.0, 38.41]], "sites_fractional": [["Ga", 0.01, 0.0087, 0.3623], ["Ga", 0.2436, 0.2221, 0.3652], ["Ga", 0.0239, 0.5398, 0.3677], ["Ga", 0.2147, 0.7645, 0.3687], ["Ga", 0.5251, 0.9765, 0.3725], ["Ga", 0.6866, 0.2196, 0.3772], ["Ga", 0.4923, 0.5197, 0.3705], ["Ga", 0.7277, 0.7066, 0.3667], ["As", 0.1268, 0.3777, 0.3361], ["As", 0.3912, 0.1162, 0.3307], ["As", 0.1236, 0.8831, 0.3246], ["As", 0.3629, 0.6395, 0.3351], ["As", 0.6143, 0.3747, 0.3355], ["As", 0.8614, 0.133, 0.3354], ["As", 0.6318, 0.8614, 0.3307], ["As", 0.8751, 0.6182, 0.3288], ["Ga", 0.9942, 0.2496, 0.2975], ["Ga", 0.2593, 0.0073, 0.2931], ["Ga", 0.9966, 0.7496, 0.293], ["Ga", 0.2503, 0.5008, 0.2968], ["Ga", 0.4988, 0.252, 0.2949], ["Ga", 0.7552, 0.0013, 0.2959], ["Ga", 0.4953, 0.7487, 0.2952], ["Ga", 0.7449, 0.49, 0.2953], ["As", 0.125, 0.125, 0.2583], ["As", 0.375, 0.375, 0.2583], ["As", 0.125, 0.625, 0.2583], ["As", 0.375, 0.875, 0.2583], ["As", 0.625, 0.125, 0.2583], ["As", 0.875, 0.375, 0.2583], ["As", 0.625, 0.625, 0.2583], ["As", 0.875, 0.875, 0.2583], ["Ga", 0.0, 0.0, 0.2214], ["Ga", 0.25, 0.25, 0.2214], ["Ga", 0.0, 0.5, 0.2214], ["Ga", 0.25, 0.75, 0.2214], ["Ga", 0.5, 0.0, 0.2214], ["Ga", 0.75, 0.25, 0.2214], ["Ga", 0.5, 0.5, 0.2214], ["Ga", 0.75, 0.75, 0.2214], ["As", 0.125, 0.375, 0.1845], ["As", 0.375, 0.125, 0.1845], ["As", 0.125, 0.875, 0.1845], ["As", 0.375, 0.625, 0.1845], ["As", 0.625, 0.375, 0.1845], ["As", 0.875, 0.125, 0.1845], ["As", 0.625, 0.875, 0.1845], ["As", 0.875, 0.625, 0.1845], ["Ga", 0.0, 0.25, 0.1476], ["Ga", 0.25, 0.0, 0.1476], ["Ga", 0.0, 0.75, 0.1476], ["Ga", 0.25, 0.5, 0.1476], ["Ga", 0.5, 0.25, 0.1476], ["Ga", 0.75, 0.0, 0.1476], ["Ga", 0.5, 0.75, 0.1476], ["Ga", 0.75, 0.5, 0.1476], ["As", 0.125, 0.125, 0.1107], ["As", 0.375, 0.375, 0.1107], ["As", 0.125, 0.625, 0.1107], ["As", 0.375, 0.875, 0.1107], ["As", 0.625, 0.125, 0.1107], ["As", 0.875, 0.375, 0.1107], ["As", 0.625, 0.625, 0.1107], ["As", 0.875, 0.875, 0.1107], ["Ga", 0.9995, 0.0021, 0.0751], ["Ga", 0.2489, 0.252, 0.0735], ["Ga", 0.999, 0.5029, 0.0726], ["Ga", 0.2492, 0.7542, 0.0733], ["Ga", 0.4992, 0.0005, 0.0711], ["Ga", 0.7509, 0.2481, 0.0752], ["Ga", 0.4964, 0.5026, 0.0743], ["Ga", 0.7476, 0.756, 0.0732], ["As", 0.1251, 0.3794, 0.0351], ["As", 0.3736, 0.1345, 0.0358], ["As", 0.1221, 0.8834, 0.0371], ["As", 0.3812, 0.6372, 0.037], ["As", 0.6195, 0.3668, 0.0417], ["As", 0.8768, 0.1259, 0.0384], ["As", 0.636, 0.8832, 0.0331], ["As", 0.8701, 0.6283, 0.0362], ["Ga", 0.0069, 0.2383, 0.0012], ["Ga", 0.2241, 0.0321, 0.0011], ["Ga", 0.9716, 0.7819, 0.0031], ["Ga", 0.2689, 0.497, 0.0022], ["Ga", 0.4958, 0.2694, 0.9963], ["Ga", 0.7761, 0.0054, 0.9943], ["Ga", 0.5373, 0.7276, 0.9982], ["Ga", 0.7318, 0.4978, 0.0054], ["Nb", 0.1463, 0.6266, 0.7787], ["O", 0.9328, 0.4919, 0.4048], ["O", 0.8137, 0.0977, 0.8335], ["O", 0.119, 0.1113, 0.8778], ["O", 0.9905, 0.6769, 0.4535], ["O", 0.9173, 0.1741, 0.895], ["O", 0.3914, 0.2393, 0.4751], ["O", 0.4495, 0.7881, 0.7383], ["O", 0.7336, 0.6449, 0.8547], ["O", 0.9611, 0.1868, 0.6255], ["O", 0.3108, 0.7152, 0.783], ["Nb", 0.4985, 0.4862, 0.9486], ["Nb", 0.8703, 0.5817, 0.4399], ["O", 0.7026, 0.4138, 0.5353], ["O", 0.7456, 0.8603, 0.8219], ["O", 0.15, 0.1745, 0.5769], ["O", 0.5181, 0.289, 0.5331], ["O", 0.4314, 0.9548, 0.9037], ["Nb", 0.1173, 0.1965, 0.7356], ["O", 0.811, 0.2691, 0.406], ["Nb", 0.9802, 0.1289, 0.852], ["O", 0.1793, 0.5317, 0.8922], ["O", 0.0147, 0.0002, 0.9297], ["O", 0.7935, 0.0748, 0.4504], ["O", 0.7463, 0.1296, 0.963], ["O", 0.6003, 0.6259, 0.391], ["O", 0.243, 0.04, 0.6281], ["Nb", 0.2896, 0.3313, 0.8901], ["O", 0.0174, 0.9175, 0.4617], ["O", 0.3982, 0.4509, 0.4045], ["Nb", 0.6791, 0.4306, 0.4882], ["O", 0.5008, 0.6208, 0.8246], ["O", 0.2905, 0.892, 0.6917], ["O", 0.003, 0.2507, 0.8223], ["O", 0.6138, 0.5854, 0.9828], ["O", 0.6468, 0.4085, 0.8416], ["O", 0.0001, 0.1983, 0.4579], ["O", 0.3626, 0.4202, 0.9243], ["O", 0.4507, 0.0112, 0.5962], ["O", 0.0653, 0.7846, 0.8961], ["O", 0.4273, 0.3962, 0.8615], ["Nb", 0.6522, 0.985, 0.4445], ["O", 0.7014, 0.8954, 0.7193], ["O", 0.6828, 0.8438, 0.468], ["O", 0.6292, 0.9905, 0.7813], ["Nb", 0.4691, 0.1539, 0.511], ["Nb", 0.4757, 0.6609, 0.7758], ["O", 0.2859, 0.7546, 0.9137], ["Nb", 0.7419, 0.998, 0.6827], ["O", 0.2617, 0.159, 0.715], ["O", 0.567, 0.2703, 0.4115], ["O", 0.588, 0.8633, 0.4108], ["Nb", 0.0685, 0.1624, 0.9268], ["O", 0.0369, 0.0794, 0.5238], ["Nb", 0.068, 0.0609, 0.4786], ["O", 0.817, 0.833, 0.9004], ["O", 0.4817, 0.1485, 0.9616], ["Nb", 0.5538, 0.2844, 0.8655], ["O", 0.9643, 0.9818, 0.5848], ["O", 0.035, 0.0758, 0.7576], ["Nb", 0.4452, 0.7943, 0.92], ["O", 0.2879, 0.9888, 0.9589], ["Nb", 0.4372, 0.3214, 0.4326], ["O", 0.1489, 0.304, 0.7699], ["Ti", 0.0395, 0.8124, 0.4233], ["O", 0.9512, 0.2468, 0.9551], ["O", 0.2242, 0.0538, 0.4628], ["Nb", 0.2879, 0.8059, 0.7362], ["O", 0.6585, 0.2475, 0.9004], ["O", 0.2121, 0.3308, 0.8453], ["O", 0.0188, 0.9797, 0.8257], ["O", 0.709, 0.5928, 0.4667], ["O", 0.9544, 0.8955, 0.3939], ["Nb", 0.9868, 0.1264, 0.5752], ["O", 0.8683, 0.8815, 0.9768], ["Nb", 0.7216, 0.858, 0.7691], ["Nb", 0.038, 0.9206, 0.7823], ["O", 0.6347, 0.2162, 0.599], ["O", 0.3503, 0.0959, 0.5384], ["O", 0.5348, 0.0521, 0.4693], ["Nb", 0.5992, 0.5545, 0.8586], ["O", 0.0937, 0.6736, 0.3878], ["O", 0.185, 0.676, 0.7303], ["Nb", 0.1555, 0.6475, 0.9243], ["O", 0.8444, 0.3887, 0.907], ["O", 0.3891, 0.2235, 0.6063], ["O", 0.7056, 0.2618, 0.482], ["O", 0.2194, 0.5246, 0.8106], ["Nb", 0.6692, 0.0339, 0.8293], ["O", 0.5664, 0.1687, 0.8305], ["Nb", 0.9878, 0.4522, 0.8948], ["O", 0.1013, 0.3318, 0.9072], ["Ti", 0.2593, 0.0372, 0.4155], ["O", 0.3898, 0.9803, 0.3993], ["O", 0.8088, 0.3916, 0.9777], ["O", 0.1158, 0.1343, 0.9799], ["O", 0.202, 0.5699, 0.9646], ["O", 0.2463, 0.1977, 0.9264], ["O", 0.5597, 0.7367, 0.8873], ["O", 0.1982, 0.9168, 0.7613], ["Nb", 0.6072, 0.7164, 0.4393], ["O", 0.4042, 0.4097, 0.9884], ["Nb", 0.38, 0.0853, 0.9307], ["O", 0.0659, 0.7571, 0.796], ["O", 0.465, 0.5317, 0.7536], ["O", 0.3123, 0.2133, 0.4099], ["O", 0.4381, 0.6356, 0.946], ["Nb", 0.7648, 0.2813, 0.943], ["O", 0.0354, 0.508, 0.7755], ["O", 0.602, 0.3447, 0.9593], ["O", 0.6436, 0.0679, 0.3935], ["O", 0.9822, 0.5875, 0.9208], ["O", 0.143, 0.0912, 0.3826], ["O", 0.8903, 0.8767, 0.7631], ["Nb", 0.9587, 0.1342, 0.6702], ["O", 0.5136, 0.8359, 0.9621], ["O", 0.4114, 0.2014, 0.888], ["O", 0.8438, 0.4198, 0.4648], ["Ti", 0.2962, 0.1174, 0.5864], ["O", 0.6472, 0.7162, 0.7701], ["O", 0.4689, 0.6899, 0.4547], ["O", 0.0478, 0.7554, 0.961], ["O", 0.7991, 0.1471, 0.6935], ["Nb", 0.1043, 0.3964, 0.8131], ["Nb", 0.6799, 0.2376, 0.553], ["O", 0.6378, 0.0143, 0.6463], ["O", 0.8455, 0.2076, 0.5556], ["O", 0.8864, 0.9695, 0.6637], ["Nb", 0.2741, 0.0447, 0.6752], ["Nb", 0.8383, 0.2396, 0.4512], ["O", 0.7981, 0.7002, 0.4116], ["O", 0.627, 0.1004, 0.5324], ["O", 0.5333, 0.4236, 0.4671], ["O", 0.9949, 0.4694, 0.846], ["Nb", 0.5154, 0.116, 0.624], ["O", 0.6299, 0.955, 0.8693], ["O", 0.0963, 0.0567, 0.683], ["O", 0.4299, 0.1039, 0.6677], ["Ti", 0.7069, 0.8049, 0.8683], ["Nb", 0.9623, 0.8477, 0.9265], ["O", 0.1899, 0.8663, 0.4102], ["O", 0.0124, 0.259, 0.7021], ["O", 0.5829, 0.498, 0.9055]]}, "structure_after_r2scan": {"lattice_angstrom": [[11.336, 0.0, 0.0], [0.0, 11.336, 0.0], [0.0, 0.0, 38.41]], "sites_fractional": [["Ga", 0.0095, 0.0058, 0.3623], ["Ga", 0.2415, 0.2186, 0.3659], ["Ga", 0.0231, 0.5361, 0.3682], ["Ga", 0.2154, 0.7602, 0.3686], ["Ga", 0.523, 0.9804, 0.3711], ["Ga", 0.6895, 0.2175, 0.3776], ["Ga", 0.4943, 0.5177, 0.3709], ["Ga", 0.7292, 0.7073, 0.3673], ["As", 0.1275, 0.3756, 0.3366], ["As", 0.3905, 0.1178, 0.3308], ["As", 0.1249, 0.8814, 0.3249], ["As", 0.3641, 0.6375, 0.3354], ["As", 0.6163, 0.3739, 0.336], ["As", 0.8617, 0.1318, 0.3358], ["As", 0.6319, 0.8603, 0.331], ["As", 0.8755, 0.6182, 0.3293], ["Ga", 0.9943, 0.2494, 0.2975], ["Ga", 0.2593, 0.0065, 0.2932], ["Ga", 0.9964, 0.7491, 0.2932], ["Ga", 0.2502, 0.4997, 0.2968], ["Ga", 0.5002, 0.2532, 0.2949], ["Ga", 0.7542, 0.0005, 0.296], ["Ga", 0.4957, 0.7482, 0.2951], ["Ga", 0.7453, 0.4906, 0.2955], ["As", 0.125, 0.125, 0.2583], ["As", 0.375, 0.375, 0.2583], ["As", 0.125, 0.625, 0.2583], ["As", 0.375, 0.875, 0.2583], ["As", 0.625, 0.125, 0.2583], ["As", 0.875, 0.375, 0.2583], ["As", 0.625, 0.625, 0.2583], ["As", 0.875, 0.875, 0.2583], ["Ga", 0.0, 0.0, 0.2214], ["Ga", 0.25, 0.25, 0.2214], ["Ga", 0.0, 0.5, 0.2214], ["Ga", 0.25, 0.75, 0.2214], ["Ga", 0.5, 0.0, 0.2214], ["Ga", 0.75, 0.25, 0.2214], ["Ga", 0.5, 0.5, 0.2214], ["Ga", 0.75, 0.75, 0.2214], ["As", 0.125, 0.375, 0.1845], ["As", 0.375, 0.125, 0.1845], ["As", 0.125, 0.875, 0.1845], ["As", 0.375, 0.625, 0.1845], ["As", 0.625, 0.375, 0.1845], ["As", 0.875, 0.125, 0.1845], ["As", 0.625, 0.875, 0.1845], ["As", 0.875, 0.625, 0.1845], ["Ga", 0.0, 0.25, 0.1476], ["Ga", 0.25, 0.0, 0.1476], ["Ga", 0.0, 0.75, 0.1476], ["Ga", 0.25, 0.5, 0.1476], ["Ga", 0.5, 0.25, 0.1476], ["Ga", 0.75, 0.0, 0.1476], ["Ga", 0.5, 0.75, 0.1476], ["Ga", 0.75, 0.5, 0.1476], ["As", 0.125, 0.125, 0.1107], ["As", 0.375, 0.375, 0.1107], ["As", 0.125, 0.625, 0.1107], ["As", 0.375, 0.875, 0.1107], ["As", 0.625, 0.125, 0.1107], ["As", 0.875, 0.375, 0.1107], ["As", 0.625, 0.625, 0.1107], ["As", 0.875, 0.875, 0.1107], ["Ga", 0.0025, 0.9991, 0.0743], ["Ga", 0.2478, 0.2512, 0.0733], ["Ga", 0.0014, 0.4997, 0.0727], ["Ga", 0.2502, 0.753, 0.0732], ["Ga", 0.5002, 0.9987, 0.0715], ["Ga", 0.7532, 0.2458, 0.0752], ["Ga", 0.4962, 0.5021, 0.0745], ["Ga", 0.7497, 0.7532, 0.0735], ["As", 0.1241, 0.3747, 0.0337], ["As", 0.3701, 0.1283, 0.0359], ["As", 0.1225, 0.8765, 0.0355], ["As", 0.3807, 0.6348, 0.0366], ["As", 0.6168, 0.3619, 0.0429], ["As", 0.8795, 0.1242, 0.0379], ["As", 0.6375, 0.8801, 0.0333], ["As", 0.8712, 0.6236, 0.0367], ["Ga", 0.0007, 0.239, 0.9981], ["Ga", 0.2222, 0.0263, 1.0], ["Ga", 0.9742, 0.7698, 0.0017], ["Ga", 0.2711, 0.4916, 0.002], ["Ga", 0.4913, 0.262, 0.9979], ["Ga", 0.7827, 0.9955, 0.9953], ["Ga", 0.5401, 0.7228, 0.9995], ["Ga", 0.7361, 0.4881, 0.0075], ["Nb", 0.1559, 0.5859, 0.7749], ["O", 0.9322, 0.4878, 0.4054], ["O", 0.8405, 0.0515, 0.8405], ["O", 0.1391, 0.0844, 0.8797], ["O", 0.9914, 0.6731, 0.4539], ["O", 0.9513, 0.1962, 0.8868], ["O", 0.3895, 0.2354, 0.4748], ["O", 0.4522, 0.7445, 0.7302], ["O", 0.7239, 0.6139, 0.8563], ["O", 0.946, 0.199, 0.6221], ["O", 0.3201, 0.6687, 0.7763], ["Nb", 0.5096, 0.4832, 0.9505], ["Nb", 0.8708, 0.5787, 0.4403], ["O", 0.6875, 0.4119, 0.5361], ["O", 0.7446, 0.8273, 0.8232], ["O", 0.1458, 0.1491, 0.5804], ["O", 0.5054, 0.2737, 0.5344], ["O", 0.4339, 0.9421, 0.9042], ["Nb", 0.1351, 0.1569, 0.7358], ["O", 0.8085, 0.2678, 0.4082], ["Nb", 0.008, 0.0963, 0.85], ["O", 0.2356, 0.5077, 0.8926], ["O", 0.9997, 0.993, 0.924], ["O", 0.7875, 0.0757, 0.4521], ["O", 0.7517, 0.1188, 0.9639], ["O", 0.6031, 0.6233, 0.3914], ["O", 0.2659, 0.9684, 0.6164], ["Nb", 0.2935, 0.335, 0.8929], ["O", 0.0154, 0.9134, 0.4609], ["O", 0.3995, 0.4503, 0.405], ["Nb", 0.6749, 0.4333, 0.4888], ["O", 0.5095, 0.5921, 0.8199], ["O", 0.275, 0.8466, 0.6855], ["O", 0.0338, 0.1972, 0.815], ["O", 0.6191, 0.5805, 0.984], ["O", 0.6548, 0.3785, 0.844], ["O", 0.9969, 0.1933, 0.4605], ["O", 0.3897, 0.3831, 0.9283], ["O", 0.4888, 0.9885, 0.5899], ["O", 0.0586, 0.7593, 0.8955], ["O", 0.4435, 0.39, 0.8636], ["Nb", 0.6496, 0.9813, 0.4436], ["O", 0.7241, 0.8924, 0.7207], ["O", 0.6809, 0.8424, 0.468], ["O", 0.6537, 0.9744, 0.7828], ["Nb", 0.4624, 0.1425, 0.5093], ["Nb", 0.4883, 0.6253, 0.7708], ["O", 0.2781, 0.7441, 0.9139], ["Nb", 0.7553, 0.9961, 0.6831], ["O", 0.2558, 0.0924, 0.7112], ["O", 0.5657, 0.267, 0.4115], ["O", 0.5897, 0.8598, 0.4103], ["Nb", 0.0797, 0.1483, 0.9258], ["O", 0.0383, 0.0652, 0.5249], ["Nb", 0.0672, 0.0534, 0.4789], ["O", 0.8114, 0.7966, 0.9028], ["O", 0.4811, 0.1411, 0.9622], ["Nb", 0.5558, 0.2535, 0.8668], ["O", 0.9356, 0.9851, 0.5863], ["O", 0.0487, 0.0319, 0.7544], ["Nb", 0.439, 0.781, 0.9192], ["O", 0.2865, 0.9825, 0.9578], ["Nb", 0.4343, 0.3169, 0.4317], ["O", 0.1867, 0.265, 0.7688], ["Ti", 0.0371, 0.8055, 0.4225], ["O", 0.9544, 0.2423, 0.9506], ["O", 0.2223, 0.0476, 0.4628], ["Nb", 0.2915, 0.7625, 0.7294], ["O", 0.6514, 0.2218, 0.9031], ["O", 0.2294, 0.3016, 0.8454], ["O", 0.0548, 0.9452, 0.8242], ["O", 0.709, 0.5926, 0.4669], ["O", 0.9538, 0.8913, 0.3935], ["Nb", 0.9773, 0.1218, 0.5732], ["O", 0.8752, 0.8748, 0.9766], ["Nb", 0.7344, 0.8369, 0.7689], ["Nb", 0.0579, 0.8807, 0.7813], ["O", 0.634, 0.2043, 0.5951], ["O", 0.3432, 0.0736, 0.5355], ["O", 0.5272, 0.0457, 0.4672], ["Nb", 0.5885, 0.5189, 0.8577], ["O", 0.0953, 0.6697, 0.3882], ["O", 0.1855, 0.6333, 0.726], ["Nb", 0.1605, 0.6194, 0.9205], ["O", 0.8175, 0.3748, 0.9082], ["O", 0.3804, 0.187, 0.606], ["O", 0.7053, 0.2619, 0.4854], ["O", 0.2326, 0.4895, 0.8083], ["Nb", 0.689, 0.0042, 0.8321], ["O", 0.5868, 0.1391, 0.8324], ["Nb", 0.97, 0.392, 0.8914], ["O", 0.1164, 0.3222, 0.9079], ["Ti", 0.2567, 0.0265, 0.4153], ["O", 0.3903, 0.9775, 0.3993], ["O", 0.8192, 0.3756, 0.9824], ["O", 0.1085, 0.1237, 0.9785], ["O", 0.1995, 0.5538, 0.9627], ["O", 0.2518, 0.1908, 0.9284], ["O", 0.5471, 0.7193, 0.8859], ["O", 0.213, 0.8719, 0.7584], ["Nb", 0.6066, 0.7143, 0.4391], ["O", 0.4102, 0.4082, 0.9912], ["Nb", 0.3844, 0.0768, 0.93], ["O", 0.0792, 0.715, 0.7944], ["O", 0.4898, 0.4926, 0.7502], ["O", 0.3106, 0.212, 0.4102], ["O", 0.4295, 0.62, 0.9456], ["Nb", 0.759, 0.2728, 0.9467], ["O", 0.05, 0.4625, 0.7735], ["O", 0.6091, 0.3347, 0.9633], ["O", 0.6439, 0.0657, 0.3934], ["O", 0.0068, 0.5361, 0.9103], ["O", 0.1414, 0.0882, 0.3836], ["O", 0.9031, 0.841, 0.7664], ["Nb", 0.969, 0.1286, 0.664], ["O", 0.5129, 0.8175, 0.9611], ["O", 0.4101, 0.186, 0.8864], ["O", 0.8399, 0.4185, 0.4659], ["Ti", 0.2904, 0.0845, 0.5825], ["O", 0.6515, 0.6996, 0.7664], ["O", 0.4689, 0.6892, 0.4551], ["O", 0.0347, 0.7274, 0.9584], ["O", 0.8135, 0.1429, 0.6928], ["Nb", 0.1282, 0.3539, 0.8106], ["Nb", 0.6754, 0.232, 0.5488], ["O", 0.6456, 0.0169, 0.6488], ["O", 0.843, 0.2052, 0.5516], ["O", 0.8986, 0.9666, 0.662], ["Nb", 0.2759, 0.9959, 0.6646], ["Nb", 0.836, 0.2379, 0.4532], ["O", 0.8023, 0.6982, 0.4119], ["O", 0.6234, 0.0931, 0.5284], ["O", 0.5324, 0.4187, 0.4674], ["O", 0.0034, 0.4068, 0.8438], ["Nb", 0.5227, 0.0967, 0.6193], ["O", 0.6367, 0.9295, 0.8709], ["O", 0.1149, 0.0591, 0.6593], ["O", 0.4252, 0.0587, 0.6625], ["Ti", 0.702, 0.7706, 0.8692], ["Nb", 0.9583, 0.8318, 0.9251], ["O", 0.1898, 0.8625, 0.4105], ["O", 0.0367, 0.2246, 0.7019], ["O", 0.59, 0.4935, 0.908]]}, "definitions": "The barrier for holes is the channel's valence edge less the insulator's, and that for electrons is the insulator's conduction edge less the channel's. By our own rule, the glass's valence edge passes over one filled level for every 20 anions, which in oxides usually puts it 0.2 to 0.7 eV under the highest, and with nitrogen can put it further. Its conduction edge passes over up to as many empty levels that are spread over fewer than ten atoms.", "run_times": ["r²SCAN and HSE06 on the channel's crystal in our DFT code (8 atoms): 46 s on 16 vCPUs (Intel Xeon).", "melt, quench and vibrations of the glass with PET-MAD, 6 runs (100 atoms): 1,045 to 1,788 s each on 4 vCPUs (Intel Xeon).", "r²SCAN relaxation of the glass in our DFT code, 6 runs (100 atoms): 202 to 709 s each on 16 vCPUs (AMD EPYC, Intel Xeon).", "levels of the glass in our DFT code, once with HSE06 and twice with dielectric-dependent PBE0, 6 runs (100 atoms): 362 to 829 s each on 16 vCPUs (AMD EPYC, Intel Xeon).", "melt and quench of the insulator on the channel with PET-MAD, 10 runs (231 atoms): 1,111 to 4,476 s each on 16 vCPUs (AMD EPYC).", "r²SCAN relaxation of the stack in our DFT code, 10 runs (231 atoms): 419 to 980 s each on 16 vCPUs (AMD EPYC, Intel Xeon)."]}